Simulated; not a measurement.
{"formula": "AgF2", "space_group": "Pbcn", "property": "effective masses", "method": {"name": "r²SCAN+rVV10 without spin–orbit coupling or phonons, as the bare bands' conductivity masses, averaged over each edge's carriers at 300 K", "program": "The DFT code and BoltzTraP2 26.3.1", "known_error": "We have no test on magnets or on bands as narrow as its electrons' and holes', whose masses depend strongly on the functional, and whose real carriers often hop as small polarons."}, "notes": ["A carrier's mass is the harmonic mean over directions.", "The distance to the next band is the least at one k-point, among the states within 0.1 eV of the edge.", "The moments are held in their order, which a real crystal may have lost at 300 K. Another order, even of nearly the same energy, can halve or double a heavy mass.", "Coordinates of k are in the reciprocal axes of the conventional cell.", "The remaining notes are on the crystal's structure and ground state.", "Without a U, the gap in r²SCAN+rVV10 of a compound with moments on an open d shell can be several times too narrow.", "r²SCAN+rVV10 can choose the wrong magnetic order, or give one to a crystal that really has none."], "caution": "Some of these results are doubtful; see the notes after them.", "structure": {"cell": {"a": 5.451, "b": 9.987, "c": 5.693}, "sites": [["Ag", "8d", 0.1975, 0.1299, 0.0451], ["F", "4c", 0, 0.2737, 0.25], ["F", "4c", 0, 0.7997, 0.25], ["F", "8d", 0.2145, 0.4533, 0.8704]], "relaxed_in": "r²SCAN+rVV10", "starting_structure": "a calculated one from the Materials Cloud three-dimensional crystals database, as copied in the data set Massive Atomic Diversity"}, "values": {"electron_mass_mₑ": 5.1, "electron_masses_by_direction_mₑ": {"along c": 2.2, "along b": 9.4, "along a": 27}, "electron_density_of_states_mass_mₑ": 13, "effective_density_of_conduction_states_at_300_K_per_cm3": 1.2e+21, "conduction_bottom_at": "near k = (0.01, 0.02, 0.47)", "distance_to_the_next_conduction_band_of_its_spin_eV": 0.0, "hole_mass_mₑ": 9.6, "hole_masses_by_direction_mₑ": {"along c": 4.5, "along a": 15, "along b": 42}, "hole_density_of_states_mass_mₑ": 16, "effective_density_of_valence_states_at_300_K_per_cm3": 1.6e+21, "valence_top_at": "near k = (0.48, 0.5, 0.43)", "distance_to_the_next_valence_band_of_its_spin_eV": 0.0}, "ground_state": {"method": "r²SCAN+rVV10", "program": "dft", "energy_above_hull_meV_per_atom": 47, "magnetic_order": "antiferromagnetic"}, "notes_on_the_results": {"notes": ["The conduction band comes within 0.02 eV of its bottom at a point near k = (0.48, 0.5, 0.43) too.", "The gap of these bands, 0.84 eV, is well under HSE06's, 2.61, so their edges may be other states than the real ones, or have other shapes.", "The remaining notes are on the crystal's structure and ground state.", "The crystal's relaxation moved far from the starting structure.", "The crystal lies 47 meV per atom above another structure of this formula, a measured one (COD 1509321) in space group Pbca."]}, "run_times": {"this_property": ["r²SCAN+rVV10 single point with band energies, 9 runs (24 atoms, 144 k-points, spin-polarised): from 21 s (bands at 2 k-points) to 67 s (bands at 273 k-points) on 16 vCPUs (AMD EPYC), summing to 6.8 min.", "BoltzTraP2, band interpolation and Boltzmann transport (24 atoms, 16 bands, 819 irreducible k-points): 32 s on 4 vCPUs (AMD EPYC).", "Together these used 1.9 vCPU-hours."]}}